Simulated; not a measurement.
{"formula": "LaF3", "space_group": "Pmmn", "property": "Seebeck coefficient against doping and temperature", "of": {"carriers": "electrons"}, "method": {"name": "Boltzmann equation at a constant relaxation time, on r²SCAN's bands with spin–orbit coupling", "program": "The DFT code and BoltzTraP2 26.3.1", "known_error": "In our only tests with gaps over 1 eV in r²SCAN, on three oxides and TiCoSb, whose gaps reach 2.2 eV, it fell short of all 14 measured coefficients, typically by a third."}, "notes": ["BoltzTraP2 interpolated the bands from 110 k-points that symmetry leaves distinct, and misses further points near the edges by about 2 meV.", "Each mass is that of one parabolic band with as many electrons and the same conductivity or Seebeck coefficient.", "The values without an axis are for grains of all orientations side by side.", "While one sign of carrier conducts, the coefficient depends on how the relaxation time changes with energy, and not on its length. The second set of values has scattering in proportion to the density of states, which in doped crystals missed measurements by more, nearly always falling short, and sometimes had the wrong sign.", "Doping only moves the Fermi level in the static crystal's bands, which is crude at 10²¹ per cm³. Phonon drag and polarons are left out, and whether the crystal can be so doped or so heated isn't calculated.", "The remaining notes are on the crystal's structure and ground state.", "The gap of a halide in r²SCAN is typically 25 to 35% too narrow, by our tests."], "caution": "Some of these results are doubtful; see the notes after them.", "structure": {"origin_choice": 2, "cell": {"a": 4.149, "b": 5.262, "c": 4.642}, "sites": [["La", "2a", 0.25, 0.25, 0.224], ["F", "2b", 0.25, 0.75, 0.116], ["F", "4e", 0.25, 0.0031, 0.6715]], "relaxed_in": "r²SCAN", "starting_structure": "a calculated one from the Materials Project"}, "values": {"net_doping_per_cm3": [1e+18, 1e+19, 1e+20, 1e+21], "seebeck_coefficient_microvolt_per_K": {"300 K": [-730, -532, -336, -155], "600 K": [-827, -629, -431, -237], "900 K": [-883, -684, -486, -289]}, "seebeck_coefficient_with_scattering_by_density_of_states_microvolt_per_K": {"300 K": [-659, -460, -265, -86], "600 K": [-763, -565, -367, -172], "900 K": [-828, -629, -431, -234]}, "seebeck_coefficient_by_axis_microvolt_per_K": {"a": {"300 K": [-728, -530, -334, -153], "600 K": [-820, -622, -424, -229], "900 K": [-874, -675, -477, -279]}, "b": {"300 K": [-753, -555, -359, -180], "600 K": [-850, -652, -454, -259], "900 K": [-900, -701, -503, -305]}, "c": {"300 K": [-697, -498, -301, -110], "600 K": [-787, -588, -390, -195], "900 K": [-854, -656, -457, -261]}}, "conductivity_over_relaxation_time_1e18_per_ohm_m_s": {"300 K": [0.0034, 0.034, 0.34, 2.9], "600 K": [0.0017, 0.017, 0.17, 1.5], "900 K": [0.00087, 0.0087, 0.086, 0.82]}, "conductivity_over_relaxation_time_by_axis_1e18_per_ohm_m_s": {"a": {"300 K": [0.0047, 0.047, 0.46, 3.9], "600 K": [0.0022, 0.022, 0.22, 2.0], "900 K": [0.0011, 0.011, 0.11, 1.0]}, "b": {"300 K": [0.0034, 0.034, 0.34, 3.2], "600 K": [0.002, 0.02, 0.2, 1.9], "900 K": [0.0012, 0.012, 0.12, 1.1]}, "c": {"300 K": [0.0021, 0.021, 0.21, 1.5], "600 K": [0.00076, 0.0076, 0.075, 0.63], "900 K": [0.00033, 0.0033, 0.033, 0.3]}}, "fermi_level_above_the_conduction_band_bottom_eV": {"300 K": [-0.16, -0.1, -0.04, 0.03], "600 K": [-0.4, -0.28, -0.16, -0.03], "900 K": [-0.67, -0.49, -0.31, -0.13]}, "conductivity_mass_in_electron_masses": {"300 K": [8.2, 8.2, 8.4, 9.8], "600 K": [17, 17, 17, 19], "900 K": [32, 32, 33, 34]}, "seebeck_mass_in_electron_masses": {"300 K": [6.2, 6.2, 6.3, 6.4], "600 K": [6.6, 6.6, 6.6, 6.6], "900 K": [6.8, 6.8, 6.8, 6.7]}, "highest_power_factor_over_relaxation_time_1e10_W_per_m_K2_s": {"300 K": 7.0, "600 K": 8.5, "900 K": 6.8}, "doping_at_that_power_factor_per_cm3": {"300 K": 9e+20, "600 K": 1e+21, "900 K": 1e+21}, "seebeck_coefficient_at_that_power_factor_microvolt_per_K": {"300 K": -166, "600 K": -237, "900 K": -289}, "gap_of_these_bands_eV": 6.26}, "ground_state": {"method": "r²SCAN", "program": "dft", "energy_above_hull_meV_per_atom": 95, "magnetic_order": "none"}, "notes_on_the_results": {"notes": ["The electrons are so heavy that they may hop rather than move in bands, which the calculation assumes.", "The bands have a gap of 6.26 eV, against a gap of 6.27 eV without spin–orbit coupling. r²SCAN puts empty f bands too low and filled ones too high, so these results would be unreliable if the narrow f bands of La lay near a band edge, which this calculation doesn't tell.", "Within 0.3 eV of their bottom, the conduction bands have minima at Γ (one valley), at the zone-boundary point k = (0.5, 0, 0.5) (one valley, 0.17 eV higher) and at the zone-boundary point k = (0.5, 0, 0.5) (one valley, shared by 2 bands, 0.26 eV higher). Here k is in the reciprocal axes of the conventional cell. Valleys with a barrier of under 15 meV between them count as one.", "The highest power factor is sought among the dopings of 10¹⁷ to 10²¹ per cm³ that give the coefficient the carriers' own sign, and leave the Fermi level within 0.5 eV of the gap. At 600 and 900 K it is still rising at one of those limits.", "The remaining notes are on the crystal's structure and ground state.", "The crystal lies 95 meV per atom above another structure of this formula, a measured one (COD 9017319) in space group P-3c1."]}, "run_times": {"this_property": ["r²SCAN+SOC single point with band energies, 2 runs (8 atoms, 96 k-points): 8 s (bands at 75 k-points) and 11 s (bands at 63 k-points) on 16 vCPUs (Intel Xeon).", "BoltzTraP2, band interpolation and Boltzmann transport (8 atoms, 17 bands, 110 irreducible k-points): 10 s on 4 vCPUs (AMD EPYC).", "BoltzTraP2, band interpolation and search for valleys (8 atoms, 17 bands, 110 irreducible k-points): 3 s on 4 vCPUs (AMD EPYC).", "Together these used 5.9 vCPU-minutes."]}}